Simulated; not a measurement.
{"formula": "Hf2Zn2Sn", "space_group": "Cmmm", "property": "relaxed structure and formation energy", "method": {"name": "r²SCAN", "program": "dft", "known_error": "On alloys and other crystals with few anions or none in our tests, it missed measured formation enthalpies by 0.05 eV per atom and volumes by 1.5% on average. Its competing phases and elements may have used any of our builds. Put on one zero, their energies agreed within 0.13 meV per atom in nine of ten, but about one magnetic run in fifty ended in another state."}, "notes": ["A learned potential took the relaxation's first steps, and DFT finished it. No distortion of lower symmetry was looked for, except any that an order of spins or orbitals brings, so the crystal may be unstable against one.", "The values with spin–orbit coupling rest on a further run, with no atom moved. All the others leave it out.", "The hull is built from a list of measured and predicted phases of these elements, in the same method. Most of those were relaxed by a learned potential and then loosely by DFT, which in a few left the potential's cell as it was.", "In our tests the cohesive energies of 22 transition metals missed by 0.4 eV per atom on average, and a compound carries its elements' errors in proportion.", "The states at the Fermi level are averaged over about 0.1 eV.", "The formation energy is relative to hcp Hf, hcp Zn and grey Sn.", "Our list of phases has no other structure of this formula, so none was compared.", "r²SCAN puts grey tin, the reference for Sn, about 0.1 eV per atom too far below white tin, the metal (against the real difference in Mehl et al., arXiv:2010.07168). So a metal's formation energy can be about 0.1 eV too high for each Sn atom, as our fit to measured intermetallics also finds, with a wide scatter. That changes its energy above the hull only where elemental Sn is a competing phase."], "values": {"formation_energy_eV_per_atom": -0.293, "energy_above_hull_meV_per_atom": 55, "cohesive_energy_eV_per_atom": 4.08, "band_gap_eV": 0.0, "states_at_fermi_level_per_eV_per_atom": 0.45, "unenhanced_sommerfeld_coefficient_mJ_per_K2_per_mol_of_atoms": 1.06, "density_g_per_cm3": 10.98, "volume_Å3_per_atom": 18.34, "magnetic_order": "none", "formation_energy_with_spin_orbit_eV_per_atom": -0.293, "band_gap_with_spin_orbit_eV": 0.0, "states_at_fermi_level_with_spin_orbit_per_eV_per_atom": 0.46, "dimensions_of_bonding": 3, "is_polar": false, "nearest_neighbours_Å": {"Zn–Zn": 2.47, "Zn–Sn": 2.72, "Hf–Zn": 2.84}, "neighbours": {"Hf": "6 Zn (2 at 2.84 and 4 at 2.89 Å), 4 Sn at 3.13 Å and 3 Hf (2 at 3.21 and 1 at 3.24 Å)", "Zn": "4 Zn (2 at 2.47 and 2 at 3.21 Å), 1 Sn at 2.72 Å and 6 Hf (2 at 2.84 and 4 at 2.89 Å)", "Sn": "2 Zn at 2.72 Å (180° apart), 8 Hf at 3.13 Å and 2 Sn at 3.21 Å [cuboctahedron]"}, "lowest_mixture_of_other_formulas": [{"formula": "Hf5ZnSn3", "space_group": "P6_3/mcm", "share_of_atoms": 0.6, "formation_energy_eV_per_atom": -0.452, "structure_is_by_analogy": true}, {"formula": "Hf6Zn23", "space_group": "Fm-3m", "share_of_atoms": 0.228, "formation_energy_eV_per_atom": -0.219, "structure_is_from": "Alexandria"}, {"formula": "Hf5Zn39", "space_group": "C2/m", "share_of_atoms": 0.172, "formation_energy_eV_per_atom": -0.155, "structure_is_by_analogy": true}], "energy_above_that_mixture_meV_per_atom": 55}, "structure": {"cell": {"a": 4.272, "b": 13.366, "c": 3.212}, "sites": [["Hf", "4i", 0, 0.1213, 0], ["Zn", "4j", 0, 0.2966, 0.5], ["Sn", "2c", 0.5, 0, 0.5]], "relaxed_in": "r²SCAN", "before_relaxation": {"source": "a calculated one from the Alexandria database", "space_group": "Cmmm", "cell": {"a": 4.33, "b": 13.526, "c": 3.203}, "sites": [["Hf", "4i", 0, 0.1204, 0], ["Zn", "4j", 0, 0.2962, 0.5], ["Sn", "2c", 0.5, 0, 0.5]]}}, "notes_on_the_results": {"notes": ["Weak moments appear on a coarse mesh of k-points, but not on the finest."]}, "run_times": {"relaxation_and_ground_state": ["The learned potential PET-MAD, first guess at the structure, which DFT may not use (5 atoms): 15 s on 4 vCPUs (AMD EPYC).", "r²SCAN single point, 12 runs: from 8 s (5 atoms, 96 k-points, spin-polarised) to 80 s (5 atoms, 972 k-points, spin-polarised) on 4 vCPUs (AMD EPYC), summing to 4.8 min.", "r²SCAN single point (10 atoms, 168 k-points, spin-polarised, light settings): 10 s on 16 vCPUs (AMD EPYC).", "r²SCAN relaxation, 2 runs (5 atoms): 10 s (972 k-points, 4 steps) and 11 s (384 k-points, spin-polarised, 5 steps) on 16 vCPUs (AMD EPYC).", "r²SCAN single point with band energies (5 atoms, 480 k-points, bands at 382 k-points): 18 s on 4 vCPUs (AMD EPYC).", "r²SCAN single point with density of states (5 atoms, 256 k-points, 2,048-point k-mesh for the density of states): 18 s on 4 vCPUs (AMD EPYC).", "r²SCAN+SOC single point with density of states (5 atoms, 256 k-points, 2,048-point k-mesh for the density of states): 23 s on 16 vCPUs (AMD EPYC).", "Together these used 37 vCPU-minutes."]}}